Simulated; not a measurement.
{"formula": "Ag2CdSiTeSe3", "space_group": "Cm", "property": "Seebeck coefficient against doping and temperature", "of": {"carriers": "holes"}, "method": {"name": "Boltzmann equation at a constant relaxation time, on HSE06's bands with spin–orbit coupling, as our own script fitted them to its levels and r²SCAN's", "program": "The DFT code and BoltzTraP2 26.3.1", "known_error": "In our tests on 16 doped crystals with gaps under 1 eV in r²SCAN, it missed 66 measured coefficients by 20 μV/K in the median, and nine in ten by under 70."}, "notes": ["BoltzTraP2 interpolated the bands from 488 k-points that symmetry leaves distinct, and misses further points near the edges by about 1 meV.", "Each mass is that of one parabolic band with as many holes and the same conductivity or Seebeck coefficient.", "The values without an axis are for grains of all orientations side by side. In so low a symmetry the axes are the conductivity's principal ones, which are found anew at each doping and temperature.", "While one sign of carrier conducts, the coefficient depends on how the relaxation time changes with energy, and not on its length. The second set of values has scattering in proportion to the density of states, which in doped crystals missed measurements by more, nearly always falling short, and sometimes had the wrong sign.", "The highest power factor is sought among the dopings of 10¹⁷ to 10²¹ per cm³ that give the coefficient the carriers' own sign, and leave the Fermi level within 0.5 eV of the gap.", "Doping only moves the Fermi level in the static crystal's bands, which is crude at 10²¹ per cm³. Phonon drag and polarons are left out, and whether the crystal can be so doped or so heated isn't calculated.", "The remaining notes are on the crystal's structure and ground state.", "r²SCAN+rVV10 puts Cu's and Ag's filled d levels too high, so such a compound's gap is typically 0.6 to 1.1 eV too narrow, and can close."], "caution": "Some of these results are doubtful; see the notes after them.", "values": {"net_doping_per_cm3": [1e+18, 1e+19, 1e+20, 1e+21], "seebeck_coefficient_microvolt_per_K": {"300 K": [605, 408, 218, 52], "600 K": [679, 480, 283, 95], "900 K": [710, 517, 319, 126]}, "seebeck_coefficient_with_scattering_by_density_of_states_microvolt_per_K": {"300 K": [520, 327, 165, 42], "600 K": [638, 441, 250, 75], "900 K": [428, 483, 290, 100]}, "seebeck_coefficient_by_axis_microvolt_per_K": {"best conducting": {"300 K": [609, 411, 221, 53], "600 K": [680, 482, 284, 94], "900 K": [711, 515, 317, 121]}, "second": {"300 K": [605, 408, 220, 53], "600 K": [681, 483, 286, 99], "900 K": [708, 522, 324, 133]}, "third": {"300 K": [579, 382, 194, 39], "600 K": [661, 463, 267, 102], "900 K": [699, 524, 329, 162]}}, "conductivity_over_relaxation_time_1e18_per_ohm_m_s": {"300 K": [0.038, 0.37, 3.7, 31], "600 K": [0.034, 0.33, 3.3, 29], "900 K": [0.03, 0.3, 3.0, 26]}, "conductivity_over_relaxation_time_by_axis_1e18_per_ohm_m_s": {"best conducting": {"300 K": [0.085, 0.84, 8.3, 73], "600 K": [0.077, 0.77, 7.6, 67], "900 K": [0.069, 0.69, 6.8, 60]}, "second": {"300 K": [0.017, 0.17, 1.7, 14], "600 K": [0.015, 0.15, 1.5, 14], "900 K": [0.014, 0.14, 1.4, 13]}, "third": {"300 K": [0.011, 0.11, 1.0, 6.1], "600 K": [0.0081, 0.081, 0.78, 5.9], "900 K": [0.0071, 0.07, 0.69, 6.1]}}, "undoped_seebeck_coefficient_microvolt_per_K": {"900 K": -435}, "undoped_seebeck_coefficient_with_scattering_by_density_of_states_microvolt_per_K": {"900 K": -639}, "undoped_seebeck_coefficient_by_axis_microvolt_per_K": {"best conducting": {"900 K": -211}, "second": {"900 K": -585}, "third": {"900 K": -610}}, "undoped_conductivity_over_relaxation_time_1e18_per_ohm_m_s": {"900 K": 0.0048}, "undoped_conductivity_over_relaxation_time_by_axis_1e18_per_ohm_m_s": {"best conducting": {"900 K": 0.006}, "second": {"900 K": 0.0043}, "third": {"900 K": 0.004}}, "undoped_carriers_of_each_sign_per_cm3": {"900 K": 2.5e+16}, "fermi_level_below_the_valence_band_top_eV": {"300 K": [-0.11, -0.05, 0.02, 0.15], "600 K": [-0.28, -0.16, -0.04, 0.14], "900 K": [-0.47, -0.29, -0.11, 0.12]}, "conductivity_mass_in_electron_masses": {"300 K": [0.75, 0.75, 0.77, 0.9], "600 K": [0.84, 0.84, 0.85, 0.98], "900 K": [0.94, 0.94, 0.95, 1.1]}, "seebeck_mass_in_electron_masses": {"300 K": [2.4, 2.4, 2.4, 1.8], "600 K": [2.1, 2.1, 2.1, 1.7], "900 K": [1.9, 1.9, 1.8, 1.6]}, "highest_power_factor_over_relaxation_time_1e10_W_per_m_K2_s": {"300 K": 19, "600 K": 35, "900 K": 47}, "doping_at_that_power_factor_per_cm3": {"300 K": 2e+20, "600 K": 4e+20, "900 K": 5e+20}, "seebeck_coefficient_at_that_power_factor_microvolt_per_K": {"300 K": 159, "600 K": 174, "900 K": 179}, "gap_of_these_bands_eV": 1.2}, "structure": {"cell": {"a": 8.453, "b": 8.272, "c": 7.328, "beta": 124.04}, "sites": [["Ag", "4b", 0, 0.2284, 0], ["Cd", "2a", 0.4725, 0, 0.4823], ["Si", "2a", 0.965, 0, 0.4795], ["Te", "2a", 0.3234, 0, 0.7419], ["Se", "2a", 0.8543, 0, 0.7006], ["Se", "4b", 0.3675, 0.2787, 0.2518]], "relaxed_in": "r²SCAN+rVV10", "starting_structure": "a calculated one from the Open Quantum Materials Database"}, "ground_state": {"method": "r²SCAN+rVV10", "program": "dft", "energy_above_hull_meV_per_atom": 62, "magnetic_order": "none"}, "notes_on_the_results": {"notes": ["The bands are r²SCAN's, corrected by a fit to HSE06's own levels at 39 k-points. Near the edges the fit misses a point that is left out of it by about 2 meV, on average.", "The bands have a gap of 1.20 eV, against a gap of 0.69 eV in r²SCAN with spin–orbit coupling.", "Within 0.3 eV of their top, the valence bands have maxima at Γ (one valley), at a point near k = (0.86, 0, −0.25) (2 valleys, in one spin–orbit branch, 0.01 eV lower), at the zone-boundary point k = (0, 1, 0) (one valley, in one spin–orbit branch, 0.03 eV lower) and at Γ (one valley, 0.26 eV lower). Here k is in the reciprocal axes of the conventional cell. Valleys with a barrier of under 15 meV between them count as one. Where the coupling parts the spins, a valley that is named for a point may lie beside it.", "At 900 K and light doping, the undoped crystal's own electrons and holes shrink the second set's values, which then hang on the gap.", "The undoped values hang on the gap, and the coefficient above all on the assumption that electrons and holes have the same relaxation time. At 900 K they hold only for a perfect crystal, since a real one's defects can outnumber so few carriers. At 300 and 600 K the gap is too wide for the sums to give them."]}, "run_times": {"this_property": ["r²SCAN single point, 2 runs (8 atoms): 11 s (45 k-points) and 22 s (180 k-points) on 4 vCPUs (AMD EPYC).", "r²SCAN single point with band energies (8 atoms, 120 k-points, bands at 195 k-points): 22 s on 16 vCPUs (AMD EPYC).", "r²SCAN single point with band energies, 2 runs (8 atoms, 120 k-points, bands at 15 k-points): 28 to 32 s each on 4 vCPUs (Intel Xeon).", "r²SCAN+SOC single point with band energies, 9 runs (8 atoms, 100 k-points): from 18 s (bands at 8 k-points) to 46 s (bands at 116 k-points) on 16 vCPUs (AMD EPYC), summing to 4.8 min.", "Gaussian-process model of a hybrid's correction to the bands, 3 runs: 3 s each on 4 vCPUs (AMD EPYC), summing to 9 s.", "HSE06+SOC single point with band energies, 2 runs (8 atoms, 16 k-points, light settings): 2.4 min (bands at 13 k-points) and 2.5 min (bands at 18 k-points) on 16 vCPUs (AMD EPYC).", "BoltzTraP2, band interpolation and Boltzmann transport (8 atoms, 10 bands, 488 irreducible k-points): 29 s on 4 vCPUs (AMD EPYC).", "BoltzTraP2, band interpolation and search for valleys (8 atoms, 10 bands, 488 irreducible k-points): 25 s on 4 vCPUs (AMD EPYC).", "Together these used 2.9 vCPU-hours."]}}